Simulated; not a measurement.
{"formula": "Cs2NaTlI4", "space_group": "P2/m", "property": "refractive index and optical absorption", "method": {"name": "r²SCAN with spin–orbit coupling, by independent particles, with the shift that would give HSE06's gap without the coupling, and without excitons, local fields or phonons", "program": "dft", "known_error": "In our tests it missed 15 measured gaps of compounds of Tl, Pb or Bi by 0.4 eV on average, mostly too low, and eight refractive indices were 4% too high."}, "notes": ["Each transition is smeared by 0.1 eV, which limits how well an onset is placed.", "In our tests on five halides of Tl or Pb, HSE06's gap with the coupling was 0.4 to 1.0 eV narrower than the measured one.", "The remaining notes are on the crystal's structure and ground state.", "Without spin–orbit coupling, the gap in r²SCAN+rVV10 of a halide of Tl or Pb is typically about 10% too narrow.", "With spin–orbit coupling a gap in r²SCAN+rVV10 is usually too narrow, so it needn't be nearer the real one than the gap without."], "values": {"refractive_index_at_long_wavelengths": 1.9, "electronic_permittivity": 3.62, "refractive_index_at_589_nm": 1.98, "refractive_index_at_589_nm_by_polarisation": {"nearly perpendicular to the ab plane": 1.96, "along b": 1.98, "at 7° from a": 1.99}, "birefringence_at_long_wavelengths": 0.028, "birefringence_at_589_nm": 0.036, "abbe_number": 16, "onset_of_direct_absorption_at_1_per_μm_eV": 3.81, "onset_above_band_gap_eV": 0.14, "onset_of_direct_absorption_at_10_per_μm_eV": 4.05, "direct_absorption_at_589_nm_per_μm": 0, "efficiency_of_an_ideal_solar_cell_0.5_μm_thick_by_direct_absorption_percent": 0.2}, "structure": {"cell": {"a": 8.759, "b": 5.005, "c": 8.908, "beta": 108.64}, "sites": [["Cs", "1a", 0, 0, 0], ["Cs", "1e", 0.5, 0.5, 0], ["Na", "1f", 0, 0.5, 0.5], ["Tl", "1g", 0.5, 0, 0.5], ["I", "2m", 0.2251, 0, 0.709], ["I", "2n", 0.248, 0.5, 0.2856]], "relaxed_in": "r²SCAN+rVV10", "starting_structure": "a calculated one from the Alexandria database"}, "ground_state": {"method": "r²SCAN+rVV10", "program": "dft", "energy_above_hull_meV_per_atom": 54, "magnetic_order": "none"}, "notes_on_the_results": {"notes": ["Every transition is moved up by 0.37 eV, which without the coupling would make the least direct gap 4.18 eV, as in HSE06. The coupling narrows r²SCAN's least direct gap by 0.36 eV, to 3.44 eV, which the shift makes 3.81 eV. It narrows r²SCAN's band gap by 0.34 eV, and the same change turns the 4.02 eV in HSE06 into 3.68 eV.", "The polarisations' onsets lie close together: their spread, from where one reaches 1 per μm to where all do, is 0.03 eV.", "Up to 11 eV, the mean ε₂, smoothed by 0.1 eV, has a peak of 4.6 at 5.7 eV.", "Without the coupling, by the same functional and shift, absorption would reach 1 per μm at 4.26 eV, which is 0.24 eV above its band gap of 4.02 eV; the spread between polarisations would be 0.23 eV; the index at 589 nm would be 1.95; the Abbe number would be 19.0; a film's efficiency would be 0.0%."]}, "run_times": {"this_property": ["r²SCAN single point, 2 runs (8 atoms): 11 s (32 k-points) and 34 s (120 k-points) on 4 vCPUs (Intel Xeon).", "r²SCAN single point with band energies, 2 runs (8 atoms, 32 k-points): 18 s (bands at 30 k-points) and 30 s (bands at 47 k-points) on 4 vCPUs (Intel Xeon).", "HSE06 single point with band energies (8 atoms, 18 k-points, bands at 6 k-points): 29 s on 16 vCPUs (Intel Xeon).", "r²SCAN+SOC single point with band energies (8 atoms, 32 k-points, with a search for the band edges over many further k-points): 19 s on 16 vCPUs (Intel Xeon).", "r²SCAN+SOC single point with independent-particle optics (8 atoms, 45 k-points, 1,215-point k-mesh for the optics, 230 bands): 3.7 min on 16 vCPUs (AMD EPYC).", "r²SCAN single point with independent-particle optics (8 atoms, 45 k-points, 1,215-point k-mesh for the optics, 115 bands): 87 s on 16 vCPUs (Intel Xeon).", "r²SCAN single point with independent-particle optics (8 atoms, 54 k-points, 115 bands, k·p interpolation between the k-points): 71 s on 4 vCPUs (Intel Xeon).", "Together these used 1.8 vCPU-hours."]}}